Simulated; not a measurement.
{"material": "amorphous Al₇₁Lu₁₄Mg₁₀La₅ oxide", "family": "amorphous high-κ oxides", "design": {"base": "Al", "second": "Mg", "second_percent": 10, "third": "Lu", "third_percent": 14, "fourth": "La", "fourth_percent": 5, "nitrogen": 0}, "nominal_atomic_percent": {"Al": 28.98, "La": 2.04, "Lu": 5.71, "Mg": 4.08, "O": 59.18}, "method": "One cell of this glass, which learned potentials quenched from the melt and DFT then relaxed. One cell's values scatter about the glass's. Springs kept the hot anions from pairing. So fast a quench leaves more disorder than a real glass has, and the composition may really crystallise or unmix. VASP then calculated the cells in r²SCAN+rVV10 at one k-point, without spin. A cell counts as relaxed if no force is over 0.15 eV/Å. A learned potential proposes how the ions follow a strain or a field, and directions in which it slides are pinned. That can leave one cell's modulus a fifth too high. The moduli are Voigt's averages, an upper bound. Neighbours are counted within 1.32 times the cation's usual distance to its three nearest anions, and their means are over the cations. The mean bond length averages each kind of bond's median. The formation energy is from the elements' crystals and molecules, whose runs had their own cutoff and k-meshes, with no correction. The electrons' responses are plain r²SCAN's. The spectrum is of independent electrons on a finer mesh, with the empty bands raised by HSE06's shift. Tauc's line is fitted where α is 30,000 to 200,000 per cm, and no gap is given where it ends well below the cells' lowest transitions. The index is at 633 nm, from ε∞ in a finite field, with that spectrum's dispersion.", "check_against_measurements": {"summary": "Against measurements on dense films and bulk glasses of oxides and oxynitrides, this method's mean error, and its root-mean-square error in a change, were: density 1% low and 5% (45 cases); Young's modulus 18% low and 21% (29 cases); index 1% high and 3% (34 cases); dielectric constant κ 3% low and 37% (76 cases); Tauc gap 13% low and 23% (31 cases, and 1 with no value). Over amorphous materials of all sorts, they were 1% high and 2% for 50 bond lengths, and 1% high and 13% for 53 coordination numbers. No formation energy or thermal conductivity was compared.", "properties": {"density": {"bar": "met", "least_change_taken_as_resolved": "12%"}, "Young's modulus": {"bar": "missed, with an error in a change of 21% (23% among films), against a bar of 11% and 64% for predicting no change", "least_change_taken_as_resolved": "26%"}, "refractive index": {"bar": "missed, with an error in a change of 4.1% among films, against a bar of 3.5% and 19% for predicting no change", "least_change_taken_as_resolved": "7%"}, "dielectric constant κ": {"bar": "missed, with an error in a change of 37% (45% among films), against a bar of 15% and 90% for predicting no change", "least_change_taken_as_resolved": "57%"}, "Tauc gap": {"bar": "missed, with an error in a change of 23%, against a bar of 9% and 39% for predicting no change", "least_change_taken_as_resolved": "26%"}, "mean bond length": {"bar": "missed, with an error in a change of 2.7% among films, against a bar of 2% and 22% for predicting no change", "least_change_taken_as_resolved": "4%"}, "mean coordination number": {"bar": "missed, with an error in a change of 13% (15% among films), against a bar of 10% and 69% for predicting no change", "least_change_taken_as_resolved": "17%"}}}, "atoms_in_the_cell": {"Al": 29, "La": 2, "Lu": 5, "Mg": 4, "O": 58}, "density_g_per_cm3": 4.06, "youngs_modulus_gpa": 120.416, "mean_coordination": 4.65, "mean_bond_length_angstrom": 1.93, "formation_energy_ev_per_atom": -3.283, "static_dielectric_constant": 8.683, "refractive_index": 1.705, "tauc_gap_ev": 5.876, "bulk_modulus_gpa": 95.106, "shear_modulus_gpa": 46.71, "electronic_dielectric_constant": 2.859, "hse06_gap_between_levels_at_gamma_ev": 4.983, "failures": [], "structure_from_the_learned_potential": {"cubic_cell_side_angstrom": 10.663, "positions_angstrom": {"Al": [[2.045, 2.227, 9.882], [4.866, 2.319, 10.363], [8.377, 6.716, 10.033], [4.648, 7.137, 6.669], [0.728, 9.836, 8.549], [10.553, 6.966, 1.727], [6.269, 9.917, 6.128], [5.628, 5.026, 3.499], [9.341, 2.15, 1.657], [2.946, 0.602, 4.717], [3.491, 0.497, 7.802], [9.061, 3.081, 6.387], [1.598, 1.235, 2.178], [1.646, 8.8, 6.166], [4.284, 10.401, 2.071], [9.829, 7.222, 7.394], [0.97, 6.768, 9.917], [4.754, 7.431, 3.436], [6.97, 8.46, 1.765], [8.711, 10.618, 5.412], [5.318, 9.449, 8.81], [9.742, 9.889, 2.578], [8.265, 9.411, 8.479], [6.259, 4.447, 6.369], [8.66, 4.682, 3.197], [9.991, 1.381, 9.226], [2.006, 9.023, 3.073], [10.049, 7.62, 4.463], [3.064, 8.133, 8.803]], "La": [[2.733, 4.597, 1.832], [6.236, 2.021, 3.794]], "Lu": [[0.179, 3.095, 4.302], [3.553, 4.774, 8.632], [3.357, 3.379, 5.294], [7.026, 0.555, 0.524], [6.195, 5.285, 0.604]], "Mg": [[7.936, 3.341, 9.066], [0.649, 4.303, 7.804], [2.219, 6.032, 5.366], [7.246, 7.213, 5.084]], "O": [[5.167, 5.499, 7.278], [6.89, 9.817, 9.455], [1.995, 2.395, 0.975], [9.659, 10.33, 8.925], [7.058, 4.589, 2.426], [3.643, 8.547, 2.799], [7.032, 0.121, 4.815], [9.073, 7.027, 5.794], [6.515, 7.788, 3.331], [9.121, 1.864, 10.634], [0.114, 6.124, 8.389], [7.951, 9.829, 6.831], [8.505, 7.667, 8.531], [2.515, 4.644, 6.774], [3.187, 1.435, 6.229], [3.636, 1.883, 9.097], [4.487, 3.702, 3.386], [1.347, 6.283, 1.081], [9.541, 6.397, 3.124], [4.401, 0.411, 3.758], [2.752, 6.479, 9.491], [2.872, 7.681, 6.92], [7.836, 1.553, 2.244], [3.695, 9.852, 9.291], [9.546, 1.445, 5.62], [5.854, 8.242, 5.945], [4.881, 1.279, 1.133], [7.653, 3.834, 7.169], [1.361, 8.493, 9.494], [1.022, 0.918, 9.362], [0.359, 8.584, 2.433], [4.517, 4.067, 10.582], [10.498, 0.857, 2.31], [0.091, 8.715, 7.109], [2.427, 10.414, 1.963], [5.386, 3.071, 5.782], [1.084, 7.528, 4.847], [9.639, 2.674, 8.149], [8.4, 9.491, 1.591], [7.827, 5.065, 9.947], [9.458, 9.395, 4.292], [5.724, 9.618, 1.412], [7.106, 7.232, 0.513], [4.883, 7.808, 8.426], [6.611, 5.408, 4.9], [5.158, 10.519, 7.334], [4.814, 6.05, 2.263], [1.824, 4.556, 4.001], [1.972, 1.831, 3.825], [9.899, 3.686, 2.304], [4.133, 6.542, 4.854], [9.908, 7.047, 0.122], [2.044, 10.148, 7.364], [10.562, 4.002, 6.096], [1.981, 9.814, 4.681], [6.512, 2.216, 9.855], [8.609, 3.581, 4.551], [1.707, 3.82, 9.344]]}}, "structure_relaxed_by_dft": {"cubic_cell_side_angstrom": 10.658, "positions_angstrom": {"Al": [[2.037, 2.225, 9.882], [4.858, 2.316, 10.349], [8.381, 6.723, 10.034], [4.622, 7.14, 6.66], [0.722, 9.833, 8.536], [10.55, 6.965, 1.739], [6.261, 9.916, 6.122], [5.647, 5.013, 3.469], [9.355, 2.152, 1.656], [2.95, 0.58, 4.724], [3.482, 0.489, 7.805], [9.045, 3.095, 6.379], [1.601, 1.231, 2.178], [1.632, 8.781, 6.162], [4.29, 10.388, 2.058], [9.822, 7.211, 7.392], [0.966, 6.778, 9.926], [4.749, 7.426, 3.444], [6.982, 8.459, 1.769], [8.717, 10.603, 5.417], [5.316, 9.437, 8.808], [9.753, 9.879, 2.581], [8.263, 9.403, 8.473], [6.264, 4.466, 6.357], [8.66, 4.685, 3.192], [9.985, 1.376, 9.216], [2.026, 9.022, 3.035], [10.024, 7.607, 4.483], [3.057, 8.138, 8.811]], "La": [[2.732, 4.59, 1.835], [6.244, 2.005, 3.791]], "Lu": [[0.182, 3.086, 4.308], [3.546, 4.782, 8.639], [3.368, 3.37, 5.291], [7.033, 0.569, 0.515], [6.183, 5.284, 0.585]], "Mg": [[7.936, 3.359, 9.05], [0.646, 4.305, 7.805], [2.201, 6.012, 5.365], [7.23, 7.219, 5.084]], "O": [[5.156, 5.502, 7.262], [6.889, 9.821, 9.444], [1.983, 2.397, 0.979], [9.655, 10.325, 8.917], [7.071, 4.582, 2.405], [3.661, 8.544, 2.761], [7.039, 0.106, 4.806], [9.041, 7.018, 5.806], [6.514, 7.775, 3.326], [9.126, 1.846, 10.635], [0.117, 6.126, 8.399], [7.941, 9.817, 6.826], [8.503, 7.663, 8.531], [2.502, 4.627, 6.776], [3.192, 1.423, 6.229], [3.629, 1.886, 9.089], [4.5, 3.695, 3.368], [1.348, 6.281, 1.094], [9.526, 6.397, 3.129], [4.396, 0.407, 3.748], [2.746, 6.488, 9.508], [2.862, 7.685, 6.933], [7.848, 1.568, 2.247], [3.693, 9.855, 9.29], [9.534, 1.453, 5.607], [5.83, 8.245, 5.936], [4.882, 1.269, 1.114], [7.657, 3.872, 7.167], [1.354, 8.501, 9.496], [1.023, 0.92, 9.343], [0.375, 8.576, 2.438], [4.484, 4.054, 10.591], [10.499, 0.851, 2.314], [0.079, 8.709, 7.11], [2.435, 10.414, 1.937], [5.411, 3.077, 5.775], [1.05, 7.495, 4.893], [9.615, 2.657, 8.136], [8.414, 9.485, 1.589], [7.849, 5.067, 9.949], [9.458, 9.381, 4.293], [5.746, 9.626, 1.418], [7.107, 7.237, 0.511], [4.871, 7.799, 8.426], [6.592, 5.417, 4.881], [5.152, 10.512, 7.332], [4.816, 6.049, 2.261], [1.833, 4.548, 3.994], [1.971, 1.804, 3.83], [9.907, 3.688, 2.311], [4.103, 6.56, 4.859], [9.908, 7.055, 0.134], [2.039, 10.138, 7.353], [10.552, 4.011, 6.105], [2.007, 9.769, 4.668], [6.51, 2.254, 9.851], [8.594, 3.592, 4.55], [1.692, 3.82, 9.351]]}}, "run_times": ["melt and quench on the learned potential PET-MAD-S 1.6 (with VASP's single points, to correct its pressure), 6 runs (98 to 103 atoms): 2,829 to 4,994 s each on 4 vCPUs (Intel Xeon).", "r²SCAN+rVV10 relaxation in VASP, 6 runs (98 to 103 atoms): 415 to 2,533 s each on 16 vCPUs (AMD EPYC, Intel Xeon).", "r²SCAN response to a field in VASP, 4 runs (98 to 103 atoms): 1,729 to 5,427 s each on 16 vCPUs (AMD EPYC).", "r²SCAN+rVV10 force constants in VASP, 4 runs (98 to 103 atoms): 649 to 817 s each on 16 vCPUs (AMD EPYC, Intel Xeon).", "r²SCAN+rVV10 elastic constants in VASP, 6 runs (98 to 103 atoms): 1,026 to 1,837 s each on 16 vCPUs (AMD EPYC).", "HSE06 levels in VASP, 4 runs (98 to 103 atoms): 223 to 255 s each on 16 vCPUs (AMD EPYC).", "r²SCAN optical spectrum in VASP, 4 runs (98 to 103 atoms): 717 to 834 s each on 16 vCPUs (AMD EPYC, Intel Xeon)."]}